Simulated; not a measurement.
{"series": "Guests making the same hops into vacancies of amorphous ZrB₂, in which only the guest changes", "guest": "Ti", "host": "amorphous ZrB₂", "what": "One Ti atom on a site of Zr, hopping into a vacancy of that site's element beside it. A real glass needn't diffuse by vacancies, which can close up, above all when it's warm.", "method": "Plane-wave PAW DFT in our DFT code, in neutral cells at the host's own lattice, with a Gaussian smearing of 0.1 eV and no vibrational terms. r²SCAN relaxed the atoms to about 0.025 eV/Å, and ran climbing-image elastic bands to 0.06, at the one k-point (¼, ¼, ¼) and without the program's default test that a top has only one unstable direction. Its energies are single points with a search for lower electronic states, on a shifted 2×2×2 mesh, with a smooth cutoff centred on 510 eV, and are extrapolated to no smearing. PBEsol and RPBE have the same structures, scaled to the host's volume in that functional, with no relaxation or search of their own, so a very low barrier can come out negative. They start from r²SCAN's state, or for a foreign guest from V to Ni afresh, with a moment on it.", "search": "The learned potential PET-MAD-S 1.6 tried 24 random vacancies, each with up to three of its nearest like atoms. 23 stayed open at both ends of a hop with a barrier, and each took its easiest such hop. r²SCAN ran 12 of them for the host's own atom, and these are among those that it confirmed. So they aren't a fair sample of all its sites, and probably favour that atom over a guest. A guest starts from that atom's band. The potential also relaxed three bowed paths for it, and r²SCAN ran the lowest that went another way, if that was about as low. Other neighbours' hops, and the vacancy's way back round the guest, weren't tried.", "definitions": "The substitution energy is that of exchanging a host atom for the guest, with both elements as reservoirs. It and the binding count from any lower state to which the host relaxed once its atom was put back (host_settled_by_eV). A vacancy's formation energy is against its own element too. The binding is positive where the guest makes the vacancy cheaper to form. The barrier is the path's top over its start. The activation over the host's own atom is the guest's barrier, less that atom's on the same hop and less the binding. An element's reference is its crystal, relaxed in each functional: hexagonal close-packed Ti; hexagonal close-packed Zr. A rate is (kT/h) exp(−barrier/kT), with that prefactor assumed, for a guest that is already at the start. It ignores the hop back, and so is no rate of diffusion. Neighbours lie within 0.45 Å of the sum of the two covalent radii. Charges and volumes are Bader's, and are null where the program warned of unstable basins at or beside the guest, and for Be, whose charges proved erratic. Moments are Hirshfeld's, and in a host that is otherwise no magnet a small one on the cell alone may be an artefact. atoms_near lists those within 3.6 Å of the guest, by their x, y and z from it in Å. band is at the one k-point, and gives each image's distance of the guest from its start in Å, and its energy in eV. Of the other bands, an unfinished one was usually stopped as too high, so its top is no saddle, and one to no well ends under 0.05 eV below its top. band's_warnings are the program's own codes. estimated_change_at_a_relaxed_volume_eV comes from the pressures and the bulk modulus, and isn't included in any value.", "lab_check": "This sort of host hasn't been checked. In metallic glasses, changes between guests in the main method's mean activation over the host's own atom missed those in measured activation energies of diffusion by 105% of their size.", "known_errors": "Sites differ, and one guest's barriers in one host scatter by a median 60% of their mean. A missed path leaves a barrier too high. Twice as many bowed paths from another seed moved 48 barriers by a mean of 0.000 eV (0.0% of their mean size). Going from the one k-point to the mesh moved 1309 barriers of voids and vacancies by a mean of 0.05 eV (5% of their mean size), and a 3×3×3 mesh then moved 16 voids' barriers by a mean of 0.02 eV (1% of their mean size). VASP's r²SCAN, on the same structures, differed from 23 barriers by a mean of 0.005 eV (0.5% of their mean size). The test of a top's order left 13 voids' barriers unchanged, 12 of them in metallic glasses. Three more, in trial cells of nitrides, gave no comparison, as the repeat found a lower start. No larger cell was tried.", "the_host": {"cells": "3 periodic cells with no surface, chosen from four or five for a low energy and no strong Bragg peak, though so small a cell can be partly ordered or demixed. Learned potentials quenched them from the melt (NEP89, under 1 GPa, at about 9 and 40 K/ps). The learned PET-MAD-S 1.6 annealed each briefly and kept whichever of 600 or more local disturbances, swaps of unlike atoms among them, lowered it, and r²SCAN relaxed it to about zero stress. Such a glass can still settle further, and a deposited film can be more porous, less pure or crystalline.", "atoms_in_a_cell": {"B": 80, "Zr": 40}, "in_r²SCAN_without_spin": {"density_g_cm3": 5.58, "one_cell's_rough_bulk_modulus_GPa": 190, "states_at_the_Fermi_level_per_eV_and_atom": 0.25, "mean_Bader_charges_e": {"B": -0.79, "Zr": 1.57}}}, "over_the_hops": {"on_Zr_sites": {"substitution_energy_eV": {"count": 4, "mean": {"r²SCAN": 0.07, "PBEsol": 0.1, "RPBE": 0.07}, "r²SCAN's_range": [-0.56, 0.51], "r²SCAN's_standard_error": 0.27, "methods'_agreement_beyond_0.05_eV": {"on_each_member's_sign": {"agree": 4, "disagree": 0}, "on_each_pair's_order": {"agree": 5, "disagree": 0, "too_close_to_tell": 1}}}, "binding_to_the_vacancy_eV": {"count": 4, "mean": {"r²SCAN": -0.11, "PBEsol": -0.11, "RPBE": -0.1}, "r²SCAN's_range": [-0.14, -0.07], "r²SCAN's_standard_error": 0.02, "methods'_agreement_beyond_0.05_eV": {"on_each_member's_sign": {"agree": 4, "disagree": 0}, "on_each_pair's_order": {"agree": 0, "disagree": 0, "too_close_to_tell": 6}}}, "barrier_eV": {"count": 4, "mean": {"r²SCAN": 1.33, "PBEsol": 1.45, "RPBE": 1.33}, "r²SCAN's_range": [0.9, 1.66], "r²SCAN's_standard_error": 0.16, "methods'_agreement_beyond_0.05_eV": {"on_each_member's_sign": {"agree": 4, "disagree": 0}, "on_each_pair's_order": {"agree": 4, "disagree": 0, "too_close_to_tell": 2}}}, "activation_over_the_host's_own_atom_eV": {"count": 4, "mean": {"r²SCAN": 0.14, "PBEsol": 0.16, "RPBE": 0.1}, "r²SCAN's_range": [-0.25, 0.95], "r²SCAN's_standard_error": 0.27, "methods'_agreement_beyond_0.05_eV": {"on_each_member's_sign": {"agree": 3, "disagree": 0, "too_close_to_tell": 1}, "on_each_pair's_order": {"agree": 6, "disagree": 0}}}}}, "hops": [{"hop": 1, "cell": 1, "between_sites_of": "Zr", "barrier_eV": {"r²SCAN": 0.9, "PBEsol": 1.02, "RPBE": 0.91}, "end_over_start_eV": {"r²SCAN": -1.3, "PBEsol": -1.19, "RPBE": -1.2}, "substitution_energy_eV": {"r²SCAN": 0.51, "PBEsol": 0.55, "RPBE": 0.46}, "binding_to_the_vacancy_eV": {"r²SCAN": -0.07, "PBEsol": -0.06, "RPBE": -0.07}, "activation_over_the_host's_own_atom_eV": {"r²SCAN": -0.12, "PBEsol": -0.13, "RPBE": -0.14}, "barrier_of_the_host's_own_atom_eV": {"r²SCAN": 1.09, "PBEsol": 1.2, "RPBE": 1.11}, "vacancy's_formation_energy_with_no_guest_eV": {"r²SCAN": 4.15, "PBEsol": 4.43, "RPBE": 3.87}, "log10_of_the_hop's_rate_per_s": {"100 °C": {"r²SCAN": 0.7, "PBEsol": -0.9, "RPBE": 0.6, "spread": 1.6}, "400 °C": {"r²SCAN": 6.4, "PBEsol": 5.5, "RPBE": 6.3, "spread": 0.9}}, "in_r²SCAN": {"with_no_vacancy": {"distance_from_the_site_Å": 0.3, "neighbours": {"B": {"count": 9, "shortest_Å": 2.31, "mean_Å": 2.54}, "Zr": {"count": 7, "shortest_Å": 2.86, "mean_Å": 3.23}}, "charge_e": 1.32, "volume_Å³": 11.2, "moment_μB": 0.0}, "at_the_start": {"neighbours": {"B": {"count": 8, "shortest_Å": 2.29, "mean_Å": 2.48}, "Zr": {"count": 6, "shortest_Å": 3.08, "mean_Å": 3.3}}, "charge_e": 1.41, "volume_Å³": 11.5, "moment_μB": 0.0, "atoms_near": "B -1.08 -0.35 -1.99; B -0.42 -1.89 -1.37; B 1.80 0.82 -1.41; B 1.23 -2.00 -0.73; B 2.29 -0.66 -0.62; B -2.05 -1.18 -0.88; B 1.04 1.15 2.12; B -1.73 2.07 0.05; B 0.06 -2.96 0.14; Zr 1.87 -1.39 2.01; Zr 1.07 -0.78 -2.94; Zr 0.10 3.10 0.93; B 0.44 0.08 3.27; Zr 2.94 1.45 0.61; Zr -3.36 0.37 0.44; B -0.39 -1.36 3.18; Zr -1.96 -2.50 1.52; B -2.15 2.19 1.74"}, "at_the_top": {"neighbours": {"B": {"count": 6, "shortest_Å": 2.06, "mean_Å": 2.46}, "Zr": {"count": 5, "shortest_Å": 2.93, "mean_Å": 3.33}}, "charge_e": 1.41, "volume_Å³": 12.1, "moment_μB": 0.0, "atoms_near": "B -0.75 -1.52 -1.18; B -1.53 1.22 1.14; B 2.25 -0.33 -0.57; B -2.36 1.12 -0.26; B -1.06 2.41 -0.03; B -1.71 -2.22 0.01; Zr 0.43 2.15 1.94; B -0.05 -2.91 -0.40; B -0.83 -0.84 -2.75; B 2.66 1.24 -0.65; Zr 1.46 -1.90 -2.08; B 0.59 3.16 -0.21; B 2.70 -1.78 0.26; B 2.42 0.45 -2.14; Zr -3.01 -0.65 1.36; B 1.37 0.15 3.08; B 2.29 2.61 0.28; B 1.64 -3.12 0.13; B -1.88 1.21 2.76; Zr -3.05 -0.72 -1.70; B -1.59 0.93 -3.09"}, "moving_most_across_the_top": "the guest", "at_the_end": {"neighbours": {"B": {"count": 11, "shortest_Å": 2.28, "mean_Å": 2.49}, "Zr": {"count": 6, "shortest_Å": 3.05, "mean_Å": 3.26}}, "charge_e": 1.49, "volume_Å³": 9.9, "moment_μB": 0.0}, "jump_Å": 2.87, "neighbours_left_behind": 9, "other_atoms_that_moved_over_1_Å": [], "band": [[0.0, 0.0], [0.3, 0.18], [0.8, 0.69], [1.4, 0.99], [2.0, 0.3], [2.6, -0.94], [2.9, -1.24]], "moved_with_spin": false, "rise_in_the_cell's_pressure_from_start_to_top_GPa": 0.52, "estimated_change_at_a_relaxed_volume_eV": {"barrier": 0.02}}}, {"hop": 2, "cell": 1, "between_sites_of": "Zr", "barrier_eV": {"r²SCAN": 1.36, "PBEsol": 1.53, "RPBE": 1.39}, "end_over_start_eV": {"r²SCAN": 0.14, "PBEsol": 0.22, "RPBE": 0.21}, "substitution_energy_eV": {"r²SCAN": 0.51, "PBEsol": 0.54, "RPBE": 0.46}, "binding_to_the_vacancy_eV": {"r²SCAN": -0.09, "PBEsol": -0.15, "RPBE": -0.1}, "activation_over_the_host's_own_atom_eV": {"r²SCAN": -0.25, "PBEsol": -0.27, "RPBE": -0.22}, "barrier_of_the_host's_own_atom_eV": {"r²SCAN": 1.7, "PBEsol": 1.94, "RPBE": 1.72}, "vacancy's_formation_energy_with_no_guest_eV": {"r²SCAN": 3.8, "PBEsol": 4.2, "RPBE": 3.57}, "log10_of_the_hop's_rate_per_s": {"100 °C": {"r²SCAN": -5.4, "PBEsol": -7.7, "RPBE": -5.9, "spread": 2.3}, "400 °C": {"r²SCAN": 3.0, "PBEsol": 1.7, "RPBE": 2.7, "spread": 1.3}}, "in_r²SCAN": {"with_no_vacancy": {"distance_from_the_site_Å": 0.1, "neighbours": {"B": {"count": 9, "shortest_Å": 2.43, "mean_Å": 2.53}, "Zr": {"count": 7, "shortest_Å": 3.05, "mean_Å": 3.24}}, "charge_e": 1.38, "volume_Å³": 11.1, "moment_μB": 0.0}, "at_the_start": {"neighbours": {"B": {"count": 9, "shortest_Å": 2.42, "mean_Å": 2.54}, "Zr": {"count": 6, "shortest_Å": 2.99, "mean_Å": 3.23}}, "charge_e": 1.36, "volume_Å³": 11.4, "moment_μB": 0.0, "atoms_near": "B -2.20 0.67 0.76; B -2.28 -0.47 -0.67; B 0.84 -1.64 1.59; B -1.32 0.24 2.12; B -1.32 0.01 -2.14; B 0.66 -2.46 0.14; B 1.76 1.63 0.93; B 0.39 -0.37 2.54; B -0.39 1.60 -2.29; B 1.14 1.27 2.35; Zr -1.80 -2.06 1.21; Zr -0.76 2.81 1.18; Zr -0.93 -2.48 -1.76; Zr 1.93 2.17 -1.30; B 2.57 -2.03 -0.60; Zr 1.02 -0.28 -3.19; B -0.30 1.14 3.19; B -0.26 3.16 -1.40; Zr -2.61 1.99 -1.26"}, "at_the_top": {"neighbours": {"B": {"count": 6, "shortest_Å": 2.08, "mean_Å": 2.29}, "Zr": {"count": 5, "shortest_Å": 3.07, "mean_Å": 3.47}}, "charge_e": 1.36, "volume_Å³": 12.7, "moment_μB": 0.0, "atoms_near": "B -0.63 -1.52 1.27; B 1.02 -1.72 -1.14; B 0.19 2.24 0.56; B -1.17 -0.11 2.02; B -0.39 1.42 1.82; B -0.82 -2.23 -0.30; B 1.82 2.38 0.23; Zr 0.38 2.47 -1.78; B 1.35 2.16 1.95; B 2.73 -1.65 -0.56; Zr 2.30 0.07 -2.31; B -2.87 0.58 1.61; B 0.61 -1.83 -2.75; B -1.14 -3.04 1.32; B -1.85 1.43 2.70; Zr 1.29 -3.27 0.66"}, "moving_most_across_the_top": "the guest", "at_the_end": {"neighbours": {"B": {"count": 10, "shortest_Å": 2.38, "mean_Å": 2.56}, "Zr": {"count": 7, "shortest_Å": 3.25, "mean_Å": 3.48}}, "charge_e": 1.46, "volume_Å³": 11.5, "moment_μB": 0.0}, "jump_Å": 3.25, "neighbours_left_behind": 11, "other_atoms_that_moved_over_1_Å": [], "band": [[0.0, 0.0], [0.2, 0.21], [0.8, 1.01], [1.2, 1.33], [1.7, 1.44], [2.3, 1.19], [3.1, 0.32], [3.2, 0.2]], "moved_with_spin": false, "rise_in_the_cell's_pressure_from_start_to_top_GPa": 0.52, "estimated_change_at_a_relaxed_volume_eV": {"barrier": 0.01}}}, {"hop": 3, "cell": 2, "between_sites_of": "Zr", "barrier_eV": {"r²SCAN": 1.41, "PBEsol": 1.62, "RPBE": 1.43}, "end_over_start_eV": {"r²SCAN": -0.48, "PBEsol": -0.52, "RPBE": -0.41}, "substitution_energy_eV": {"r²SCAN": -0.19, "PBEsol": -0.19, "RPBE": -0.17}, "binding_to_the_vacancy_eV": {"r²SCAN": -0.12, "PBEsol": -0.1, "RPBE": -0.11}, "activation_over_the_host's_own_atom_eV": {"r²SCAN": -0.01, "PBEsol": 0.01, "RPBE": -0.03}, "barrier_of_the_host's_own_atom_eV": {"r²SCAN": 1.54, "PBEsol": 1.71, "RPBE": 1.58}, "vacancy's_formation_energy_with_no_guest_eV": {"r²SCAN": 5.12, "PBEsol": 5.4, "RPBE": 4.78}, "log10_of_the_hop's_rate_per_s": {"100 °C": {"r²SCAN": -6.2, "PBEsol": -9.0, "RPBE": -6.5, "spread": 2.8}, "400 °C": {"r²SCAN": 2.6, "PBEsol": 1.0, "RPBE": 2.4, "spread": 1.6}}, "in_r²SCAN": {"with_no_vacancy": {"distance_from_the_site_Å": 0.1, "neighbours": {"B": {"count": 10, "shortest_Å": 2.29, "mean_Å": 2.47}, "Zr": {"count": 5, "shortest_Å": 2.93, "mean_Å": 3.08}}, "charge_e": 1.4, "volume_Å³": 10.0, "moment_μB": 0.0}, "at_the_start": {"neighbours": {"B": {"count": 10, "shortest_Å": 2.28, "mean_Å": 2.46}, "Zr": {"count": 4, "shortest_Å": 2.93, "mean_Å": 3.04}}, "charge_e": 1.42, "volume_Å³": 10.1, "moment_μB": 0.0, "atoms_near": "B 1.22 0.71 -1.79; B 0.39 1.37 1.86; B 1.93 -0.75 -1.21; B -2.14 -0.98 0.58; B 1.25 -0.05 2.09; B -0.85 -2.10 1.09; B -0.02 1.88 -1.67; B -0.84 2.37 -0.30; B -1.12 1.87 1.31; B 0.08 -2.60 -0.33; Zr -2.57 0.70 -1.21; Zr 2.82 0.86 0.52; Zr -1.12 -0.33 2.78; Zr 0.01 -1.75 -2.71"}, "at_the_top": {"neighbours": {"B": {"count": 5, "shortest_Å": 2.07, "mean_Å": 2.29}, "Zr": {"count": 4, "shortest_Å": 2.99, "mean_Å": 3.26}}, "charge_e": 1.46, "volume_Å³": 11.3, "moment_μB": 0.0, "atoms_near": "B -1.02 -1.67 -0.68; B 1.21 0.48 -1.68; B 0.49 1.16 1.85; B -1.83 -1.11 0.81; B 0.33 1.88 -1.97; B -0.40 2.52 1.52; Zr 2.07 2.15 0.21; B -3.00 0.05 0.29; B 0.36 -2.82 -1.04; B 2.84 0.10 -1.10; Zr -1.93 0.78 2.33; Zr -0.83 -0.68 -2.94; B 2.12 0.68 2.28; B -1.52 -1.66 2.45"}, "moving_most_across_the_top": "the guest", "at_the_end": {"neighbours": {"B": {"count": 11, "shortest_Å": 2.37, "mean_Å": 2.61}, "Zr": {"count": 6, "shortest_Å": 3.26, "mean_Å": 3.44}}, "charge_e": 1.57, "volume_Å³": 10.6, "moment_μB": 0.0}, "jump_Å": 3.08, "neighbours_left_behind": 9, "other_atoms_that_moved_over_1_Å": [], "band": [[0.0, 0.0], [0.4, 0.35], [0.8, 0.95], [1.4, 1.41], [2.1, 0.69], [2.7, -0.25], [3.1, -0.48]], "moved_with_spin": false, "rise_in_the_cell's_pressure_from_start_to_top_GPa": 0.64, "estimated_change_at_a_relaxed_volume_eV": {"barrier": 0.03}}}, {"hop": 4, "cell": 3, "between_sites_of": "Zr", "barrier_eV": {"r²SCAN": 1.66, "PBEsol": 1.62, "RPBE": 1.6}, "end_over_start_eV": {"r²SCAN": 0.93, "PBEsol": 0.79, "RPBE": 0.86}, "substitution_energy_eV": {"r²SCAN": -0.56, "PBEsol": -0.51, "RPBE": -0.48}, "binding_to_the_vacancy_eV": {"r²SCAN": -0.14, "PBEsol": -0.13, "RPBE": -0.11}, "activation_over_the_host's_own_atom_eV": {"r²SCAN": 0.95, "PBEsol": 1.0, "RPBE": 0.79}, "barrier_of_the_host's_own_atom_eV": {"r²SCAN": 0.85, "PBEsol": 0.74, "RPBE": 0.92}, "vacancy's_formation_energy_with_no_guest_eV": {"r²SCAN": 3.72, "PBEsol": 4.1, "RPBE": 3.45}, "log10_of_the_hop's_rate_per_s": {"100 °C": {"r²SCAN": -9.5, "PBEsol": -9.0, "RPBE": -8.7, "spread": 0.8}, "400 °C": {"r²SCAN": 0.7, "PBEsol": 1.0, "RPBE": 1.2, "spread": 0.5}}, "in_r²SCAN": {"with_no_vacancy": {"distance_from_the_site_Å": 0.1, "neighbours": {"B": {"count": 9, "shortest_Å": 2.16, "mean_Å": 2.38}, "Zr": {"count": 7, "shortest_Å": 2.9, "mean_Å": 3.23}}, "charge_e": 1.37, "volume_Å³": 9.8, "moment_μB": 0.0}, "at_the_start": {"neighbours": {"B": {"count": 9, "shortest_Å": 2.16, "mean_Å": 2.4}, "Zr": {"count": 6, "shortest_Å": 2.91, "mean_Å": 3.24}}, "charge_e": 1.45, "volume_Å³": 10.2, "moment_μB": 0.0, "atoms_near": "B 0.21 0.33 2.13; B -1.28 0.98 1.53; B 0.34 -0.35 -2.26; B -1.26 0.31 -1.96; B 0.10 -2.31 0.59; B 0.99 -1.39 1.68; B 1.67 0.58 -1.63; B -2.45 -0.15 0.67; B 2.71 0.68 -0.35; Zr 2.04 -1.83 -1.00; Zr -1.08 -2.34 -1.52; Zr -2.41 2.22 -0.44; Zr -1.38 -1.51 2.64; Zr 0.06 2.29 -2.47; Zr 2.79 0.29 2.12"}, "at_the_top": {"neighbours": {"B": {"count": 6, "shortest_Å": 2.23, "mean_Å": 2.46}, "Zr": {"count": 5, "shortest_Å": 2.89, "mean_Å": 3.25}}, "charge_e": 1.4, "volume_Å³": 12.7, "moment_μB": 0.0, "atoms_near": "B 1.19 -0.64 -1.77; B -0.34 -1.07 1.93; B -1.88 -0.41 1.36; B 2.25 -0.59 -0.46; B -0.21 -1.56 -2.21; B -1.83 -0.94 -1.98; Zr -0.52 1.01 -2.66; B -2.04 1.30 1.71; Zr -2.97 0.86 -0.57; Zr 2.28 -1.07 2.00; B 0.42 -2.75 1.64; B 3.21 0.54 0.44; B -1.72 2.75 0.69; B -1.64 2.76 -1.21; Zr 1.41 -3.02 -0.98; Zr 2.47 1.38 -2.13; B -3.26 -1.33 0.73"}, "moving_most_across_the_top": "the guest", "at_the_end": {"neighbours": {"B": {"count": 5, "shortest_Å": 2.36, "mean_Å": 2.43}, "Zr": {"count": 5, "shortest_Å": 3.33, "mean_Å": 3.48}}, "charge_e": 1.46, "volume_Å³": 12.8, "moment_μB": 0.0}, "jump_Å": 3.51, "neighbours_left_behind": 14, "other_atoms_that_moved_over_1_Å": [], "band": [[0.0, 0.0], [0.2, 0.2], [0.8, 1.3], [1.4, 1.77], [2.1, 1.5], [2.7, 1.1], [3.2, 0.99], [3.5, 0.88]], "moved_with_spin": false, "rise_in_the_cell's_pressure_from_start_to_top_GPa": -0.39, "estimated_change_at_a_relaxed_volume_eV": {"barrier": -0.01}}}], "run_times": ["r²SCAN relaxations and elastic bands in our DFT code, for a hop into a vacancy, 4 runs (119 atoms): 21 to 36 s each on one H200.", "searches for lower electronic states, and single points in r²SCAN, PBEsol and RPBE, in our DFT code, 5 runs (119 to 120 atoms): 20 to 60 s each on one H200.", "a search for paths on the learned potential PET-MAD-S 1.6, 4 runs (119 atoms): 538 to 931 s each on 4 vCPUs (AMD EPYC, Intel Xeon).", "r²SCAN relaxations and elastic bands in our DFT code, for a hop into a vacancy, 4 runs (119 atoms): 19 to 48 s each on one H100.", "searches for lower electronic states, and single points in r²SCAN, PBEsol and RPBE, in our DFT code, 10 runs (119 to 120 atoms): 23 to 95 s each on one H100.", "r²SCAN relaxations in our DFT code, of a guest on the host's site, 4 runs (120 atoms): 67 to 115 s each on 8 vCPUs (AMD EPYC).", "r²SCAN relaxation of an element's crystal in our DFT code, 2 runs (2 atoms): 12 s each on 8 vCPUs (AMD EPYC).", "PBEsol relaxation of an element's crystal in our DFT code, 2 runs (2 atoms): 8 s each on 8 vCPUs (AMD EPYC).", "RPBE relaxation of an element's crystal in our DFT code, 2 runs (2 atoms): 8 to 9 s each on 8 vCPUs (AMD EPYC)."]}